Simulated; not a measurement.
{"formula": "CaCd2", "space_group": "Imma", "property": "optical response and colour of a metal", "method": {"name": "r²SCAN", "program": "dft", "known_error": "In our tests on 21 metals, its reflectance near 633 nm missed the measured one by 4 percentage points in the median, but by 19 to 28 in copper, TiN and AuAl₂, and in an earlier test by 38 in VN."}, "notes": ["The spectrum is that of independent particles, without local fields or spin–orbit coupling. The free electrons' damping isn't calculated, but taken as 0.1 eV. The transitions between bands are smeared by 0.1 eV, and their lifetimes, which would smooth peaks and dips, are left out.", "A reflectance is a flat surface's at normal incidence, and the colour is that of its mirror reflection in daylight. They and ε are means over polarisations. The film is free-standing and has that mean ε, and the sunlight is AM1.5G. The sphere is far smaller than the wavelength, and a value for a range is a mean over photon energy.", "The lowest plasmon is taken as the first energy at which ε₁ rises through zero with an ε₂ under 2, or under 5 if that zero is sharp. The strongest peak of energy loss can lie far higher. Over 8 eV ε₁ often grazes zero, so the plasmon can be many eV wide, and another zero could have counted. Its energy hasn't been tested against measurement."], "structure": {"cell": {"a": 4.934, "b": 7.565, "c": 8.39}, "sites": [["Ca", "4e", 0, 0.25, 0.0404], ["Cd", "8h", 0, 0.0473, 0.6649]], "relaxed_in": "r²SCAN", "starting_structure": "a calculated one from the Materials Project"}, "values": {"unscreened_plasma_energy_of_free_electrons_eV": 4.83, "least_unscreened_plasma_energy_over_polarisations_eV": 4.77, "polarisation_of_plasmon_and_onset": "none, as they are those of the mean ε", "lowest_plasmon_eV": 8.43, "interband_onset_eV": null, "reflectance_percent": {"450 nm": 62, "550 nm": 68, "633 nm": 70, "650 nm": 71}, "permittivity_at_633_nm": {"ε1": -12, "ε2": 13}, "interband_ε2": {"0.5 eV": 40, "0.75 eV": 37, "1 eV": 27, "1.25 eV": 29, "1.5 eV": 30, "2 eV": 12, "3 eV": 5.2, "5 eV": 4.3}, "plasmonic_quality_−ε1/ε2_at_633_nm": 0.95, "colour_CIELAB": {"L*": 86, "a*": -1, "b*": 4, "C*": 4}, "sunlight_absorbed_by_an_opaque_piece_percent": 31, "daylight_through_a_10_nm_film_percent": 32, "width_of_hyperbolic_range_eV": 0.0, "absorption_of_a_small_sphere_in_water_um2_per_um3": {"400 to 700 nm": 25, "700 to 1350 nm": 4.8}, "mean_interband_ε2_from_800_to_2500_nm": 32}, "ground_state": {"method": "r²SCAN", "program": "dft", "energy_above_hull_meV_per_atom": 0, "magnetic_order": "none"}, "notes_on_the_results": {"notes": ["The free electrons' plasma energy is 4.83 eV (4.8 along a, 4.9 along b and 4.8 along c). With the transitions between bands, the lowest plasmon lies at 8.43 eV, where the mean ε₁ rises through zero and ε₂, with the free electrons' part, is 0.70.", "Up to 8 eV, the mean ε₂ of the transitions between bands has a local peak of 5.3 at 3.9 eV. It is already over 1 at 0.3 eV, the lowest energy that is looked at, so no onset is given. A clear window, in which it stays under 1 just above the plasmon, is looked for only where the plasmon lies under 5 eV.", "At 633 nm, by axis, ε is −14 + 9.7i along a, −4.7 + 16i along b and −19 + 13i along c. Depending on the polarisation, it reflects 75% along a, 57% along b and 79% along c, a contrast of 22 points.", "The absorption of a small sphere of it in water has no strong, clear peak between 0.5 and 5 eV, but rises to 115 μm² per μm³ by 5 eV. The sphere's plasmon needs ε₁ near −3.5 and a small ε₂."]}, "run_times": {"this_property": ["r²SCAN single point with independent-particle optics (6 atoms, 384 k-points, 54 empty bands): 11 min on 4 vCPUs (AMD EPYC)."]}}